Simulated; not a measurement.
{"property": "core-level binding energies and their shifts (XPS)", "surface": "hydroxylated α-Al₂O₃(1-102), with 4.1 terminal OH and 4.1 bridging OH per nm²", "species": "Hacac (acetylacetone (enol)), adsorbed whole. 1 of its O is bonded to 1 Al of the surface. It donates 1 hydrogen bond. Within the adsorbate 1 O–H bond opened and 1 O–H bond formed.", "structure_from": "r²SCAN+rVV10 in our DFT code relaxed it, after a search with a learned potential. It's the lowest structure found in which the adsorbate stays whole, but the search also met a lower product of a reaction. In that functional it lies at -1.79 eV from the clean slab and the free adsorbate.", "series": ["Core levels after adsorption of Hacac on hydroxylated Al₂O₃, changing its form and face", "Core levels after adsorption of Hacac on α-Al₂O₃(1-102), changing how the surface is ended"], "slab": "The slab was cut from the bulk crystal, with 3 layers of five planes, of which the lowest is held. Water was split on it, at places that were sought with the learned potential PET-MAD and ranked in r²SCAN+rVV10. Its back has the same ending, which is held too. Here its cell has 28 H, 102 O, 60 Al and 5 C in all, on 1.22 nm², which makes 0.82 of the added species per nm². The clean face is metastable, as a rearranged form of a slab of 180 atoms lies about 0.3 eV lower in r²SCAN+rVV10.", "definition": "A binding energy is the energy that takes one electron out of that atom's core shell, with the other electrons relaxed and the nuclei held, as in the main line of an X-ray photoelectron spectrum (XPS). It counts from the clean face's vacuum level, with the substrate's own lines held where they are on the clean face, as spectra are aligned in practice. A measured spectrum counts from the sample's Fermi level, and so lies several eV lower, so it's the distances between the lines here, the substrate's included, that compare with one. A shift is this line less the other, so that a positive one is a higher binding energy. Its initial-state part is the change in the depth of the shell's Kohn–Sham level without a hole, and its final-state part is the rest, which is negative where the hole is better screened. Satellites, multiplets and vibrations are left out.", "method": "Plane-wave PAW DFT in VASP 6.6.1, in r²SCAN, HSE06 and PBEsol, all on that one structure, with a cutoff of 450 eV, real-space projectors, Gaussian smearing of 0.05 eV, the Γ point, and the Coulomb kernel cut off across the vacuum. The PAW files are H, O, Al_GW and C. Each energy is the difference of two self-consistent total energies, with and without the hole (ΔSCF). The hole is spherical and has no spin, and the rest of the core is frozen. The runs have no spin. The electron leaves the slab. Our own classical correction turns the thin slab, with a hole in every cell, into a thick solid with one hole. It treats the hole as a charge in a layered dielectric (after Komsa and Pasquarello, Phys. Rev. Lett. 110, 095505, 2013), whose permittivity is the slab's own answer to a field in r²SCAN. With a hole the bands' fillings are held, with few or no empty bands, so VASP's warnings of too few bands and of their order are expected. The energy is minimised until a step gains under 3 meV, or for at most 16 steps (twice, if those still gain over 30), in PBEsol from the ground state's orbitals, and then in each other functional from the last one's. That aims at the state which grows out of the ground state, though where the hole pulls an empty level down, electrons can drift into it. Charges are Bader's, from critic2, and count the hole's own. They're only a rough guide to a shift, since a hole makes its atom's basin swell, and the border between two atoms of one element moves easily. So a species' gain of Bader electrons overstates what the hole draws from the slab, most of all where its atom is bonded to the surface. A bond here is a distance within about 0.4 Å of the sum of two covalent radii.", "scale": "The calculation gives only differences, so each functional is made to match one measured line of each element, which no shift depends on: O 1s at 539.9 eV in H2O gas (as given by Ozaki et al., 2016); C 1s at 290.84 eV in CH4 gas (as given by Wang and Chong, 2025); Al 2p3/2 at 72.7 eV from the Fermi level in aluminium (as given by Preobrajenski et al., 2021), with HSE06 made to match r²SCAN on AlCl3 gas instead. ", "known_errors": "Our lab check was on OH, water and small molecules on oxides, half of them on TiO₂. r²SCAN missed 14 measured shifts between two lines of one element in one sample by 0.30 eV on average, or 11% of their mean size (HSE06 by 0.31 eV and PBEsol by 0.29 eV), and by 1.1 at most, and had the right sign in 14 of the 14 of 0.2 eV or more. It missed 4 distances between lines of unlike elements by 0.34 eV on average, or 0.16% (HSE06 by 0.26 eV and PBEsol by 0.53 eV), and by 0.5 at most. That met our own marks. The scale of Al is set in a metallic crystal, and carries over to other materials less well. On such scales r²SCAN's binding energies of gases were off from measurements by -0.1 to +0.1 eV for Sn, -1.2 to -0.3 eV for Ti, -1.1 to -0.3 eV for Cr, +0.3 to +0.4 eV for Fe and +0.2 to +0.9 eV for Co (at most 0.3%), and no other element was tested. A distance between such a line and another element's has that error too, and shifts between like compounds should be surer. On the molecules by which we chose the PAW files, r²SCAN's shifts differed on average from those of all-electron PySCF, whose whole core relaxes, by 0.03 eV for O (2%; 8 molecules; 0.05 eV in the final-state part alone), 0.05 eV for C (1%; 10 molecules; 0.03 eV in the final-state part alone) and 0.15 eV for Al (6%; 6 molecules; 0.09 eV in the final-state part alone). In tests on a few insulators and semiconductors, a line moved by 0.03 eV on average and 0.16 at most with the holes twice as far apart, at the same coverage (21 holes, in PBEsol); by 0.03 eV on average and 0.10 at most with a thicker slab (9 holes, in PBEsol); by 0.01 eV on average and 0.08 at most with a finer k-mesh (15 holes, in PBEsol); by 0.03 eV on average and 0.13 at most with a cutoff of 600 eV and exact projectors (9 holes, in r²SCAN). Between our thin slabs of one compound, the distance of the substrate's own lines from each other varies by up to about 0.4 eV (0.7 in SrTiO₃). No shift of a surface species from a free molecule was checked against measurements, and such a one also has the error of the face's vacuum level. The lines are for this coverage, and include the field of the species in the other cells. In three PBEsol tests outside metals, a quarter of the coverage moved a line by 0.14 to 0.37 eV, or 14 to 27% of the species' change to the vacuum level. A line also depends on its structure: bonds 0.02 Å shorter moved one molecule's Hf 4f by 0.22 eV.", "substrate": {"about": "Its own lines are of a hole on one atom near the clean slab's middle, which is only 6 Å under its outermost atoms, moved by their initial-state shifts to the mean of that element's atoms there.", "binding_energy_eV": {"Al 2p3/2": {"r²SCAN": 78.97, "HSE06": 78.89, "PBEsol": 78.68}, "O 1s": {"r²SCAN": 535.82, "HSE06": 535.76, "PBEsol": 535.87}}, "electronic_permittivity_in_the_slab's_middle_in_r²SCAN": 3.1, "change_of_the_vacuum_level_from_the_clean_face's_in_r²SCAN_eV": -0.78}, "lines": [{"line": "O 1s", "atom": "O1", "which_is": "O in Hacac, bonded to C, and to Al of the surface", "atoms_like_it_with_itself": 1, "bond_lengths_ang": {"C": [1.26], "surface Al": [1.86]}, "height_over_the_clean_face's_outermost_heavy_atom_ang": 0.1, "binding_energy_eV": {"r²SCAN": 537.26, "HSE06": 537.22, "PBEsol": 537.25}, "shifts": [{"from": "the substrate's own line", "eV": {"r²SCAN": 1.44, "HSE06": 1.46, "PBEsol": 1.39}, "initial-state_part_in_r²SCAN_eV": 1.43, "final-state_part_in_r²SCAN_eV": 0.01}, {"from": "free Hacac's O bonded to C", "eV": {"r²SCAN": 0.05, "HSE06": 0.03, "PBEsol": -0.08}, "initial-state_part_in_r²SCAN_eV": 1.01, "final-state_part_in_r²SCAN_eV": -0.96}], "in_r²SCAN": {"bader_charge_without_and_with_the_hole_e": [-1.31, -0.78], "species'_gain_of_bader_electrons_with_the_hole": 0.13, "correction_for_the_hole's_images_already_included_eV": 3.11}}, {"line": "C 1s", "atom": "C2", "which_is": "C in Hacac, bonded to O and 2 C", "atoms_like_it_with_itself": 2, "bond_lengths_ang": {"O": [1.26], "C": [1.41, 1.49]}, "height_over_the_clean_face's_outermost_heavy_atom_ang": 1.2, "doubt": "Its energy was slow to settle, probably as electrons drifted into a level that the hole pulls down. So every functional's value may include some or all of that transfer, and a measured line may be split, or lie higher. ", "binding_energy_eV": {"r²SCAN": 292.52, "HSE06": 292.81, "PBEsol": 292.36}, "shifts": [{"from": "free Hacac's C bonded to O and 2 C (the mean of 2 such atoms, at 292.87 eV in r²SCAN)", "eV": {"r²SCAN": -0.35, "HSE06": -0.24, "PBEsol": -0.5}, "initial-state_part_in_r²SCAN_eV": 0.84, "final-state_part_in_r²SCAN_eV": -1.19}], "in_r²SCAN": {"bader_charge_without_and_with_the_hole_e": [0.81, -0.29], "species'_gain_of_bader_electrons_with_the_hole": 0.23, "correction_for_the_hole's_images_already_included_eV": 3.14}}, {"line": "O 1s", "atom": "O3", "which_is": "O in Hacac, bonded to H and C", "atoms_like_it_with_itself": 1, "bond_lengths_ang": {"H": [1.03], "C": [1.3]}, "hydrogen_bonds": ["donated to O, 1.59 Å from the H"], "height_over_the_clean_face's_outermost_heavy_atom_ang": 1.1, "binding_energy_eV": {"r²SCAN": 538.26, "HSE06": 538.24, "PBEsol": 538.18}, "shifts": [{"from": "the substrate's own line", "eV": {"r²SCAN": 2.44, "HSE06": 2.48, "PBEsol": 2.32}, "initial-state_part_in_r²SCAN_eV": 2.21, "final-state_part_in_r²SCAN_eV": 0.23}, {"from": "free Hacac's O bonded to H and C", "eV": {"r²SCAN": -0.43, "HSE06": -0.42, "PBEsol": -0.54}, "initial-state_part_in_r²SCAN_eV": 0.72, "final-state_part_in_r²SCAN_eV": -1.15}], "in_r²SCAN": {"bader_charge_without_and_with_the_hole_e": [-1.27, -0.77], "species'_gain_of_bader_electrons_with_the_hole": 0.14, "correction_for_the_hole's_images_already_included_eV": 3.15}}, {"line": "C 1s", "atom": "C4", "which_is": "C in Hacac, bonded to 3 H and C", "atoms_like_it_with_itself": 1, "bond_lengths_ang": {"H": [1.09, 1.09, 1.09], "C": [1.49]}, "height_over_the_clean_face's_outermost_heavy_atom_ang": 1.6, "binding_energy_eV": {"r²SCAN": 290.17, "HSE06": 290.24, "PBEsol": 290.06}, "shifts": [{"from": "free Hacac's C bonded to 3 H and C (the one at 290.88 eV in r²SCAN, 1.50 Å from its heavy neighbour)", "eV": {"r²SCAN": -0.71, "HSE06": -0.7, "PBEsol": -0.82}, "initial-state_part_in_r²SCAN_eV": 0.3, "final-state_part_in_r²SCAN_eV": -1.01}], "in_r²SCAN": {"bader_charge_without_and_with_the_hole_e": [0.06, -1.14], "species'_gain_of_bader_electrons_with_the_hole": 0.1, "correction_for_the_hole's_images_already_included_eV": 3.18}}, {"line": "C 1s", "atom": "C5", "which_is": "C in Hacac, bonded to 3 H and C", "atoms_like_it_with_itself": 1, "bond_lengths_ang": {"H": [1.09, 1.09, 1.09], "C": [1.49]}, "height_over_the_clean_face's_outermost_heavy_atom_ang": 3.3, "binding_energy_eV": {"r²SCAN": 290.94, "HSE06": 291.0, "PBEsol": 290.84}, "shifts": [{"from": "free Hacac's C bonded to 3 H and C (the one at 291.21 eV in r²SCAN, 1.49 Å from its heavy neighbour)", "eV": {"r²SCAN": -0.27, "HSE06": -0.24, "PBEsol": -0.36}, "initial-state_part_in_r²SCAN_eV": 0.51, "final-state_part_in_r²SCAN_eV": -0.78}], "in_r²SCAN": {"bader_charge_without_and_with_the_hole_e": [0.02, -1.1], "species'_gain_of_bader_electrons_with_the_hole": 0.09, "correction_for_the_hole's_images_already_included_eV": 3.41}}, {"line": "C 1s", "atom": "C6", "which_is": "C in Hacac, bonded to H and 2 C", "atoms_like_it_with_itself": 1, "bond_lengths_ang": {"H": [1.08], "C": [1.38, 1.41]}, "height_over_the_clean_face's_outermost_heavy_atom_ang": 2.3, "binding_energy_eV": {"r²SCAN": 289.84, "HSE06": 289.89, "PBEsol": 289.84}, "shifts": [{"from": "free Hacac's C bonded to H and 2 C", "eV": {"r²SCAN": -0.3, "HSE06": -0.27, "PBEsol": -0.4}, "initial-state_part_in_r²SCAN_eV": 0.64, "final-state_part_in_r²SCAN_eV": -0.94}], "in_r²SCAN": {"bader_charge_without_and_with_the_hole_e": [0.12, -1.25], "species'_gain_of_bader_electrons_with_the_hole": 0.12, "correction_for_the_hole's_images_already_included_eV": 3.26}}, {"line": "Al 2p3/2", "atom": "Al7", "which_is": "surface Al bonded to 5 O, and to O of the species", "atoms_like_it_with_itself": 1, "bond_lengths_ang": {"O": [1.79, 1.87, 1.96, 2.0, 2.0], "species O": [1.86]}, "height_over_the_clean_face's_outermost_heavy_atom_ang": -1.6, "binding_energy_eV": {"r²SCAN": 79.07, "HSE06": 79.02, "PBEsol": 78.78}, "shifts": [{"from": "the substrate's own line", "eV": {"r²SCAN": 0.1, "HSE06": 0.13, "PBEsol": 0.1}, "initial-state_part_in_r²SCAN_eV": 0.0, "final-state_part_in_r²SCAN_eV": 0.1}], "in_r²SCAN": {"bader_charge_without_and_with_the_hole_e": [2.52, 2.98], "correction_for_the_hole's_images_already_included_eV": 2.85}}], "agreement_of_the_functionals": {"shifts_whose_sign_they_agree_on": 8, "shifts_whose_sign_they_disagree_on": 0, "other_shifts_within_0.1_eV_of_zero_in_one_or_more": 1, "their_mean_span": "0.13 eV, or 19% of the shifts' mean size"}, "clean_face's_top_atoms'_binding_energies_in_r²SCAN_eV": ["O bonded to H and Al, 0.0 Å deep: 536.35", "Al bonded to 6 O, 1.5 Å deep: 79.19", "O bonded to H and 3 Al, 1.3 Å deep: 537.24", "Al bonded to 5 O, 1.8 Å deep: 79.44", "O bonded to 3 Al, 1.4 Å deep: 534.99", "O bonded to 4 Al, 2.3 Å deep: 535.87", "Al bonded to 6 O, 3.1 Å deep: 79.00", "O bonded to 4 Al, 3.5 Å deep: 535.55", "O bonded to 4 Al, 3.5 Å deep: 536.12"], "structure": {"about": "In Å, with z along the outward normal. The atoms with lines are numbered, and the rest of the species and the slab's nearest atoms follow.", "cell_ang": [[10.798, 0.0, 0.0], [0.674, 11.272, 0.0], [0.0, 0.0, 27.0]], "atoms": ["O1 0.00 0.00 0.00", "C2 -0.43 -0.05 1.19", "O3 2.36 -1.19 1.01", "C4 -1.84 0.32 1.50", "C5 2.41 -1.55 3.29", "C6 0.42 -0.47 2.23", "Al7 -0.75 0.26 -1.69", "C 1.68 -1.03 2.10", "H 3.35 -1.02 3.39", "H 2.65 -2.61 3.13", "H 1.83 -1.45 4.21", "H 0.02 -0.44 3.24", "H -2.46 -0.58 1.42", "H -1.93 0.71 2.51", "H -2.22 1.02 0.76", "H 2.03 -0.86 0.09", "O 2.46 -0.57 -1.41", "O -1.76 1.71 -1.43", "O 0.77 1.05 -2.42", "O -2.23 -1.00 -1.34", "O -1.57 0.15 -3.51", "O 0.02 -1.47 -2.37", "H 1.74 1.47 0.65", "H -1.88 -1.68 -0.70", "H -2.48 3.61 0.67", "Al 3.39 -2.01 -1.92", "Al -1.78 -1.74 -3.18", "Al -2.62 1.63 -3.11", "O 1.99 -3.21 -1.34", "O 6.00 -0.36 -0.06", "Al 1.49 -0.60 -3.12", "O -0.64 -2.73 -0.02", "H 5.71 -1.03 0.56", "Al 2.54 1.33 -1.61", "O 1.96 2.05 -0.08", "H 0.66 2.91 -0.70", "H 2.38 -3.87 -0.68", "Al 0.62 2.72 -3.21", "O -1.16 2.88 -3.54", "H 4.81 0.63 -0.70"]}, "run_times": ["the ground state of a slab in VASP, in PBEsol and then r²SCAN and then HSE06, with its answer to a field (195 atoms): 2,161 s on 16 vCPUs (AMD EPYC).", "a core hole of a slab in VASP, in PBEsol and then r²SCAN and then HSE06, 7 runs (195 atoms): 979 to 1,671 s each on 16 vCPUs (AMD EPYC, Intel Xeon)."]}